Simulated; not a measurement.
{"formula": "Ba2SrO3", "space_group": "Immm", "property": "lattice thermal conductivity", "of": {"temperature_K": 600}, "method": {"name": "the phonons' Boltzmann equation with three-phonon, four-phonon and isotope scattering, and wave-like tunnelling between branches, on forces from r²SCAN", "program": "The DFT code, phono3py 4.13 and FourPhonon 1.3, with our own scripts for the force constants", "known_error": "In our tests near 300 K, some in PBEsol, crystals that were too anharmonic for this method or had imaginary modes came out at 0.3 to 4 times the measured value."}, "notes": ["Ba and Sr are ordered here on sites with like surroundings, over which a real sample may mix them at random. The conductivity is the ordered model's. Scattering by disorder is left out, so the disordered alloy's may be several times lower, above all where it mixes unlike masses.", "Wavevectors q are in the reciprocal axes of the conventional cell.", "The remaining notes are on the crystal's structure and ground state.", "The gap in r²SCAN is typically 20 to 30% too narrow, by our tests."], "caution": "Some of these results are doubtful; see the notes after them.", "structure": {"cell": {"a": 3.813, "b": 5.417, "c": 11.556}, "sites": [["Ba", "4i", 0, 0, 0.3346], ["Sr", "2a", 0, 0, 0], ["O", "2d", 0.5, 0, 0.5], ["O", "4j", 0.5, 0, 0.154]], "relaxed_in": "r²SCAN", "starting_structure": "a calculated one from the Alexandria database"}, "values": {"conductivity_W_per_m_K": null}, "ground_state": {"method": "r²SCAN", "program": "dft", "energy_above_hull_meV_per_atom": 21, "magnetic_order": "none"}, "notes_on_the_results": {"notes": ["The conductivity isn't settled, since at 600 K the calculated widths of its phonons are on average 19.0% of their frequencies, counting none as over 100%, and we trust this perturbation theory only up to 8%. Without four-phonon scattering, whose calculated rates are unsure once they are so high, the mean width would be 12.0%. The fitted force constants give no imaginary phonon.", "The solution itself came to 1.44 W/(m K), as a mean over directions. That and the figures below may be far off, and count as no values. In our tests, crystals that were too anharmonic mostly came out at 0.4 to 0.9 times their measured conductivities, but CuI at 4 times. The force constants were fitted to the forces in 156 randomly displaced supercells, with Born charges found by perturbation theory with r²SCAN.", "By direction, the solution came to 1.53 W/(m K) along a, 1.43 along b and 1.35 along c.", "The heat capacity is 2.04 MJ/(m³ K). In displacements as large as classical thermal motion's, the cubic forces are 25% of the harmonic ones. The strongest bonds set that figure, which says little of a loosely held atom. Over all the modes, most of which carry little heat, the phonons' widths are on average 19.0% of their frequencies, and would be 12.0% without four-phonon scattering. Four-phonon collisions make 25% of the scattering of those that carry the heat.", "Half of the heat is carried by phonons below 52 cm⁻¹, and nine tenths below 296, in a spectrum that reaches 432. Half is carried by free paths of over 6.9 nm, in modes that hold 0.89% of the heat capacity. Half is carried by phonons that are faster than 2.5 km/s, and half by those that live longer than 2.5 ps. These medians follow whichever modes still carry the heat, so more scattering can raise them.", "By frequency, in steps of 50 cm⁻¹ from zero, the shares of the heat are 49, 23, 9, 3, 3, 3, 4 and 4%, with 1% above 400. By branch, counted from the lowest at each wavevector, the first 6 carry 27, 20, 18, 4, 3 and 3%, and the other 12 together 24%.", "These are the 8 modes with the largest shares of the heat on this mesh of 2,210 wavevectors, each with its number of equivalent wavevectors, its frequency, speed and lifetime, and their joint share: branch 1 at q = (0, 1/13, 0), ×2, 12 cm⁻¹, 2.5 km/s, 130 ps, 4.2%; branch 1 at q = (0, 0, 1/5), ×2, 14 cm⁻¹, 2.5 km/s, 96 ps, 3.8%; branch 1 at q = (1/17, 0, 0), ×2, 14 cm⁻¹, 2.6 km/s, 92 ps, 3.5%; branch 2 at q = (0, 1/13, 0), ×2, 12 cm⁻¹, 2.5 km/s, 100 ps, 3.2%; branch 1 at q = (1/17, 0, 1/5), ×4, 20 cm⁻¹, 2.4 km/s, 42 ps, 2.5%; branch 1 at q = (1/17, 1/13, 1/5), ×8, 23 cm⁻¹, 2.5 km/s, 23 ps, 2.4%; branch 3 at q = (0, 0, 1/5), ×2, 28 cm⁻¹, 4.8 km/s, 15 ps, 2.2%; branch 3 at q = (0, 1/13, 1/5), ×4, 36 cm⁻¹, 4.7 km/s, 9.5 ps, 2.1%. The modes nearest Γ also stand for the longer waves that the mesh misses, so their shares, and those of the lowest frequencies, depend on the mesh. The four-phonon rates are sampled at random, so the lifetime and share of a mode that is scattered mostly that way can be far off.", "It would be 28% higher without four-phonon scattering, the same with one isotope of each element, and 1% lower by relaxation times, which treat every collision as resisting the flow. Tunnelling between modes gives 27% of it, or 0.39 W/(m K), which is left out of the shares of the heat above. Our own correction for the longest sound waves, which phono3py's mesh samples poorly, gives 9% of the conductivity. In grains of 100 nm, whose walls scatter every phonon, it is 1.20 W/(m K), or 83% as much. Of the heat in those grains, tunnelling aside, half is carried below 67 cm⁻¹ and nine tenths below 327, and the lowest three branches carry 57%. With the bulk crystal's tunnelling, the conductivity within such a grain is 1.33 W/(m K) along a, 1.16 along b and 1.12 along c. Tunnelling isn't calculated again for the mean values without four-phonon scattering, with one isotope of each element and in grains, but is held at 0.39 W/(m K).", "By the fitted force constants, the lowest optical mode at Γ is 73 cm⁻¹, moving the atoms mostly along a, with 100% of its kinetic energy on Ba; and the lowest mode of the waves that double the cell, at the zone-boundary point q = (0, 0, 1), is 51 cm⁻¹, moving the atoms mostly along a, with 100% of its kinetic energy on Ba.", "At 600 K its phonons are strongly damped. Heat then also shifts their frequencies, which is left out, and can change the value by a third or more.", "A separate calculation of its harmonic spectrum, by frozen waves, found no imaginary mode at its own wavevectors."]}, "run_times": {"this_property": ["Drawing of randomly displaced supercells: 1 s on 4 vCPUs (AMD EPYC).", "r²SCAN single point, 160 runs: from 5 s (18 atoms, 2×2×2 k-mesh) to 22 s (30 atoms, 12 k-points) on 4 vCPUs (AMD EPYC), summing to 31 min.", "r²SCAN DFPT permittivity and Born charges with their ground state (6 atoms, 128 k-points, further k-points of its own for the field's response): 19 s on 4 vCPUs (AMD EPYC).", "phono3py and FourPhonon, phonon Boltzmann transport with three-phonon scattering and randomly sampled four-phonon processes, after a fit of force constants to given forces (6 atoms, 2,210 three-phonon q-points): 6.5 min on 16 vCPUs (AMD EPYC).", "Together these used 3.8 vCPU-hours."]}}